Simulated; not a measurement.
{"formula": "PbInI2Cl", "space_group": "Cmcm", "property": "effective masses", "method": {"name": "r²SCAN+rVV10 without spin–orbit coupling or phonons, as the bare bands' conductivity masses, averaged over each edge's carriers at 300 K", "program": "The DFT code and BoltzTraP2 26.3.1", "known_error": "Without spin–orbit coupling, masses in compounds of Tl, Pb, Bi, Po or At can be far off, and in our tests on two lead chalcogenides were about four times the measured ones or more."}, "notes": ["A carrier's mass is the harmonic mean over directions.", "The distance to the next band is the least at one k-point, among the states within 0.1 eV of the edge.", "Spin–orbit coupling on its heavy atoms can change the masses markedly.", "Coordinates of k are in the reciprocal axes of the conventional cell.", "The remaining notes are on the crystal's structure and ground state.", "Without spin–orbit coupling, the gap in r²SCAN+rVV10 of a halide of Tl or Pb is typically about 10% too narrow.", "With spin–orbit coupling a gap in r²SCAN+rVV10 is usually too narrow, so it needn't be nearer the real one than the gap without."], "values": {"electron_mass_mₑ": 0.46, "electron_masses_by_direction_mₑ": {"along c": 0.4, "along b": 0.48, "along a": 0.52}, "electron_density_of_states_mass_mₑ": 0.74, "effective_density_of_conduction_states_at_300_K_per_cm3": 1.6e+19, "conduction_bottom_at": "zone-boundary point k = (0.5, 0.5, 0)", "distance_to_the_next_conduction_band_eV": 0.04, "hole_mass_mₑ": 1.0, "hole_masses_by_direction_mₑ": {"along a": 0.57, "along c": 1.1, "along b": 3.4}, "hole_density_of_states_mass_mₑ": 1.8, "effective_density_of_valence_states_at_300_K_per_cm3": 6.1e+19, "valence_top_at": "near k = (0, 1, 0.26)", "distance_to_the_next_valence_band_eV": 0.12}, "structure": {"cell": {"a": 4.586, "b": 14.895, "c": 10.758}, "sites": [["Pb", "4a", 0, 0, 0], ["In", "4c", 0, 0.2804, 0.25], ["I", "8f", 0, 0.3557, 0.5611], ["Cl", "4c", 0, 0.9242, 0.25]], "relaxed_in": "r²SCAN+rVV10", "starting_structure": "a calculated one from the Alexandria database"}, "ground_state": {"method": "r²SCAN+rVV10", "program": "dft", "energy_above_hull_meV_per_atom": 35, "magnetic_order": "none"}, "run_times": {"this_property": ["r²SCAN+rVV10 single point with band energies, 6 runs (10 atoms, 45 k-points): from 9 s (bands at 34 k-points) to 31 s (bands at 320 k-points) on 16 vCPUs, summing to 1.9 min.", "r²SCAN+rVV10 single point with band energies (10 atoms, 45 k-points, bands at 1 k-point): 11 s on 4 vCPUs (Intel Xeon).", "BoltzTraP2, band interpolation and Boltzmann transport (10 atoms, 5 bands, 695 irreducible k-points): 14 s on 4 vCPUs (AMD EPYC).", "Together these used 32 vCPU-minutes."]}}